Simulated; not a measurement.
{"formula": "Rb2OsF6", "space_group": "P-3m1", "property": "effective masses", "method": {"name": "r²SCAN without spin–orbit coupling or phonons, as the bare bands' conductivity masses, averaged over each edge's carriers at 300 K", "program": "The DFT code and BoltzTraP2 26.3.1"}, "notes": ["A carrier's mass is the harmonic mean over directions.", "The distance to the next band is the least at one k-point, among the states within 0.1 eV of the edge.", "The masses are averaged over magnetic domains.", "Spin–orbit coupling on its heavy atoms can change the masses markedly.", "The moments are held in their order, which a real crystal may have lost at 300 K. Another order, even of nearly the same energy, can halve or double a heavy mass.", "Values are capped at 50 mₑ. A heavier mass is only rough, and the interpolation's noise can make it far too light.", "The remaining notes are on the crystal's structure and ground state.", "The magnetic orders were compared without spin–orbit coupling, which is strong on Os, and can change which is lowest.", "r²SCAN can choose the wrong magnetic order, or give one to a crystal that really has none."], "caution": "Some of these results are doubtful; see the notes after them.", "values": {"electron_mass_mₑ": "over 50", "electron_masses_by_direction_mₑ": {"in the ab plane": "over 50", "along c": "over 50"}, "electron_density_of_states_mass_mₑ": 32, "effective_density_of_conduction_states_at_300_K_per_cm3": 4.6e+21, "distance_to_the_next_conduction_band_of_its_spin_eV": 0.03, "hole_mass_mₑ": 17, "hole_masses_by_direction_mₑ": {"in the ab plane": 12, "along c": "over 50"}, "hole_density_of_states_mass_mₑ": 19, "effective_density_of_valence_states_at_300_K_per_cm3": 2.1e+21, "distance_to_the_next_valence_band_of_its_spin_eV": 0.61}, "structure": {"cell": {"a": 5.989, "c": 4.738}, "sites": [["Rb", "2d", "1/3", "2/3", 0.2915], ["Os", "1a", 0, 0, 0], ["F", "6i", 0.1582, 0.8418, 0.7767]], "relaxed_in": "r²SCAN", "starting_structure": "a calculated one, made by putting other elements into a structure from the Materials Project or the Crystallography Open Database and relaxing it with the learned potential PET-OMat"}, "ground_state": {"method": "r²SCAN", "program": "dft", "energy_above_hull_meV_per_atom": 0, "magnetic_order": "antiferromagnetic"}, "notes_on_the_results": {"notes": ["Electrons: 150 mₑ in the ab plane and 580 along c, with a harmonic mean of 200. Their density-of-states mass, with all bands and valleys, is 32.2 mₑ. At the edge's own wavevector, the next band of its spin lies 0.08 eV higher. Among the states within 0.1 eV of the edge, that vertical distance falls to about 0.03 eV.", "Holes: 11.5 mₑ in the ab plane and 2600 along c, with a harmonic mean of 17.2. Their density-of-states mass, with all bands and valleys, is 19.1 mₑ. At the edge's own wavevector, the next band of its spin lies 0.61 eV lower. Among the states within 0.1 eV of the edge, that vertical distance is no smaller.", "The gap of these bands, 0.76 eV, is well under HSE06's, 2.34, so their edges may be other states than the real ones, or have other shapes.", "The magnetic cell is twice as large as the crystal's primitive cell. That folds the bands, so the next band can be the same one, brought from another wavevector.", "The remaining notes are on the crystal's structure and ground state.", "In its magnetic order, a distortion strains the crystal by up to 2.1% and shifts atoms by up to 0.09 Å, which is averaged out in the structure that is given.", "Without a U, the gap in r²SCAN of a compound with moments on an open d shell can be several times too narrow.", "By the formula's charges, its Os has four 5d electrons, and in an octahedron spin–orbit coupling usually leaves such an ion with no moment (J = 0). So the real crystal may well have no moments on Os, and no order of them. In our tests K₂OsBr₆ and Ba₂YIrO₆ kept their moments even with the coupling, though both are really non-magnetic (Warzanowski et al., doi:10.1103/PhysRevB.108.125120, 2023; and Hammerath et al., arXiv:1707.06027, 2017)."], "on_the_method": {"known_error": "We have no test on magnets or on bands as narrow as its electrons' and holes', whose masses depend strongly on the functional, and whose real carriers often hop as small polarons."}}, "run_times": {"this_property": ["r²SCAN single point with band energies, 5 runs (18 atoms, 144 k-points, spin-polarised): from 13 s (bands at 2 k-points) to 48 s (bands at 320 k-points) on 16 vCPUs (AMD EPYC), summing to 2.6 min.", "BoltzTraP2, band interpolation and Boltzmann transport (18 atoms, 6 bands, 244 irreducible k-points): 5 s on 4 vCPUs (Intel Xeon).", "Together these used 41 vCPU-minutes."]}}